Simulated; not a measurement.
{"formula": "EuSiTeO6", "space_group": "P312", "property": "Bader charges", "method": {"name": "r²SCAN, with Bader's analysis of the density", "program": "our DFT code", "known_error": "In our tests on over 100 crystals, our DFT code's and VASP's mean charges of an element differed by 0.01 e in the median, and by about 0.3 e at most, in perchlorates, where our DFT code's match a calculation with all the electrons."}, "notes": ["A Bader charge is not an oxidation state: in a salt it's usually smaller, and in an alloy it also counts how the atoms share the space.", "Our own script averages the atoms' charges, and gives any maximum of the density on a bond between two like atoms of a non-metal or metalloid to those atoms.", "Electrons between the atoms, as in an electride, count as an atom's unless the density has a maximum there.", "The values leave out spin–orbit coupling.", "The remaining notes are on the crystal's structure and ground state.", "r²SCAN can make the volume of a compound of divalent Eu 5% too small.", "r²SCAN can choose the wrong magnetic order in a metal."], "caution": "The crystal's structure or ground state is in some doubt; see the notes after the results.", "values": {"mean_charges_e": {"Eu": 1.82, "Si": 3.31, "Te": 3.3, "O": -1.4}, "mean_basin_volumes_Å3": {"Eu": 18.4, "Si": 2.6, "Te": 9.1, "O": 14.1}}, "structure": {"cell": {"a": 4.983, "c": 5.33}, "sites": [["Eu", "1a", 0, 0, 0], ["Si", "1d", "1/3", "2/3", 0.5], ["Te", "1f", "2/3", "1/3", 0.5], ["O", "6l", 0.0219, 0.3916, 0.6961]], "relaxed_in": "r²SCAN", "starting_structure": "a calculated one from the Open Quantum Materials Database"}, "ground_state": {"method": "r²SCAN", "program": "our DFT code", "energy_above_hull_meV_per_atom": 100, "magnetic_order": "antiferromagnetic", "kind_of_order_is_decided_in_this_method": false}, "notes_on_the_results": {"notes": ["The remaining notes are on the crystal's structure and ground state.", "Going by its formulas, the lowest mixture of competing phases holds more trivalent Eu than the crystal does. r²SCAN binds that ion too weakly, and so puts the crystal too low against that mixture.", "The magnetic order is undecided, since the lowest states are too close to rank with confidence.", "r²SCAN puts europium's filled 4f states too high, which often closes a gap. In that functional the crystal's electrons nearly fill whole bands, so the real one may well be a semiconductor.", "Spin–orbit coupling takes the ground state's density of states at the Fermi level from 0.39 to 0.67 per eV per atom. So large a change may come from a sharp peak, and is then unreliable."]}, "run_times": {"this_property": ["Our DFT code, r²SCAN single point with Bader charges (18 atoms, 500 k-points, spin-polarised): 2.0 min on 16 vCPUs (Intel Xeon)."]}}